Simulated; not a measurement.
{"material": "amorphous SiO₂/largely crystalline HfO₂ with an oxide layer of 75% Dy and 25% Sm", "family": "dipole layers between amorphous silica and largely crystalline hafnia", "design": {"dopant": "Dy", "codopant": "Sm", "share": 25}, "added_cations_1e14_per_cm2": {"Dy": 5.44, "Sm": 1.81}, "method": "Learned potentials made this structure. NEP89 quenched the two films, and PET-MAD relaxed them, and then, with every mass set to 25 u, melted the middle of the stack at 5000 K, held it at 3200 K for 4.5 ps, cooled it to 1400 K in 9 ps and then to 100 K, and relaxed it. r²SCAN in our DFT code at 500 eV (PAW, Γ point, dipole correction) then relaxed it for up to 12 steps, towards 0.12 eV/Å. Atoms tagged 0 stayed where the potentials put them, and those tagged 2 moved as one body. The undoped stacks' and crystalline oxides' values were calculated beforehand in our DFT code, with the same PAW files. A threshold shift is the vacuum step of a blank, which is the same stack with a layer of HfO₂, less this stack's. The learned potential is poor for open 4f shells, so it melted Y in place of Dy, and only the DFT relaxation tells the two apart. There Dy is trivalent, with its 4f electrons held in the core, so their levels are left out of the gap. The learned potential is poor for open 4f shells, so it melted Y in place of Sm, and only the DFT relaxation tells the two apart. There Sm is trivalent, with its 4f electrons held in the core, so their levels are left out of the gap.", "check_against_measurements": "This method missed its check: for six elements, differences between mean shifts were 0.32 V off, where 0.25 was allowed and predicting no change gives 0.44. That supports a large change's direction, and not its size. The other quantities are unchecked. Measured with Dy alone, in other stacks: about −0.25 V from a 1 nm cap, of which an unknown share reached the interface (Van Elshocht et al., Journal of Vacuum Science and Technology B 27, 209, 2009). No measured shift was compared for Sm.", "limits": "There is no silicon channel, gate metal or fixed charge, and the layer was put at the interface by hand. The potentials have no explicit long-range electrostatics. PET-MAD's energies favour large dipoles more than r²SCAN's do, so it probably exaggerates differences between layers. The slab's free faces can set its gap. The melt's height is fixed by an assumed volume for each oxide, which the added thickness mostly repeats.", "note": "This is one small glass. Its step scatters from glass to glass by 0.6 to 1.2 V, depending on the layer, so only the mean of many is a prediction. A state's shares are as our DFT code divides it among the atoms, and another division would give other shares.", "caution": "Some of these results are doubtful; see the notes after them.", "zero_of_the_shifts": "The blank only adds HfO₂ to HfO₂, which should shift nothing, yet its vacuum step lies 0.26 ± 0.05 V from that of the stack with no layer, for an unknown cause. So the zero of these shifts is unsure by about that much, and those from the blank were mostly more negative than the measured ones.", "threshold_shift_of_all_cells_V": {"mean": -0.396, "standard_error": 0.062, "cells": 128, "mean_from_the_stack_with_no_layer": -0.131}, "r2SCAN": {"vacuum_step_hafnia_less_silica_eV": -1.104, "slab_gap_eV": 4.149, "highest_filled_state_shares": {"O": 0.95, "Si": 0.0, "Hf": 0.05, "Dy": 0.0, "Sm": 0.0}, "lowest_empty_state_shares": {"O": 0.55, "Si": 0.02, "Hf": 0.22, "Dy": 0.05, "Sm": 0.16}, "threshold_shift_V": -0.82, "largest_force_left_eV_per_angstrom": 0.095, "dopants": {"Dy": {"effective_coordination_number": 5.3, "oxygen_bond_angstrom": 2.244, "share_of_its_oxygens_on_Si": 0.4, "share_of_its_oxygens_on_Hf": 0.63}, "Sm": {"effective_coordination_number": 5.27, "oxygen_bond_angstrom": 2.369, "share_of_its_oxygens_on_Si": 0.55, "share_of_its_oxygens_on_Hf": 0.36}}, "Si_O_Si_bridges": 41, "oxygens_on_one_Si": 14, "O_O_bonds": 0}, "structure_from_the_learned_potentials": {"cell_angstrom": [10.5, 10.5, 29.0], "elements": "O O O O O Si O Si O O O O Si O Si O Si O Si O O O O Si O Si Si Si O Si O O O Si O Si Si O Si Si O O Si O O Si O Si O O O O O O O Si Si O O O O Si O O O O O O Si O O Si O O O O Hf O Hf Hf Hf Hf O O O O O O O Hf O O O O O O Hf O Hf Hf O O O O O O Hf O O O O Hf O Hf O O O Hf O Hf O O O O Hf O O O O O Hf Hf Hf O O Hf Hf O O Hf O Hf Hf Hf Dy Dy Dy Dy O O Sm O O O Dy Dy O O Sm O O O O O", "tags": "11101000101010011001111111101001000111111101001000110011101000000100001011211122222121222121112122121111212211212121222222112212221211111211211211111111111111111111", "positions_angstrom": [[3.464, 2.026, 9.843], [2.639, 7.662, 9.851], [7.541, 6.833, 9.667], [7.817, 4.798, 7.932], [9.768, 4.875, 15.651], [1.522, 1.25, 6.182], [5.402, 3.393, 7.676], [4.64, 0.647, 6.313], [7.952, 10.292, 11.053], [2.52, 8.545, 5.362], [3.566, 4.484, 9.67], [1.077, 5.396, 6.662], [4.28, 0.742, 9.351], [9.558, 6.74, 7.894], [8.636, 4.002, 6.776], [9.586, 1.152, 9.53], [3.708, 7.527, 11.112], [3.071, 0.876, 6.068], [10.462, 2.067, 8.535], [4.007, 9.01, 11.611], [0.242, 7.241, 14.443], [5.691, 6.445, 14.565], [2.936, 1.668, 13.347], [9.053, 5.239, 11.532], [8.074, 2.503, 14.1], [9.577, 6.432, 15.17], [6.692, 0.731, 11.478], [1.106, 8.886, 6.079], [7.231, 8.726, 14.759], [4.436, 5.568, 5.681], [0.708, 10.421, 5.619], [0.972, 2.997, 9.533], [4.964, 9.688, 5.679], [10.241, 6.297, 6.474], [1.336, 2.779, 5.576], [8.579, 2.543, 12.562], [6.693, 6.644, 11.076], [7.345, 2.242, 11.547], [2.466, 3.275, 10.127], [9.511, 0.277, 10.937], [5.083, 6.691, 10.774], [9.435, 4.991, 9.961], [2.011, 4.146, 6.208], [0.059, 9.617, 11.08], [1.316, 8.785, 7.706], [4.153, 4.334, 8.16], [2.231, 3.567, 11.697], [5.995, 3.208, 6.151], [0.04, 7.7, 5.696], [4.352, 5.691, 7.301], [9.797, 6.545, 12.009], [5.337, 0.459, 16.061], [7.597, 3.036, 6.046], [9.241, 5.176, 5.807], [3.09, 10.151, 9.303], [2.669, 3.288, 13.237], [6.94, 7.36, 14.006], [9.753, 3.099, 7.517], [8.133, 6.236, 14.401], [5.626, 4.54, 5.286], [3.855, 8.33, 7.601], [4.02, 8.399, 5.971], [4.667, 7.1, 5.235], [5.421, 1.825, 5.547], [1.115, 1.322, 7.727], [5.472, 0.587, 10.438], [2.792, 3.655, 7.562], [5.012, 0.698, 7.897], [2.661, 8.774, 8.623], [3.067, 4.83, 5.167], [3.902, 8.621, 14.686], [8.626, 5.834, 8.862], [5.707, 8.282, 20.113], [5.648, 3.061, 18.924], [2.223, 1.916, 23.832], [7.574, 5.148, 17.798], [4.141, 9.487, 19.706], [9.357, 7.352, 16.498], [7.472, 8.313, 23.405], [2.221, 5.727, 22.31], [0.472, 8.314, 23.408], [0.473, 3.063, 23.407], [7.473, 6.84, 22.017], [7.511, 0.043, 18.0], [0.472, 9.565, 21.823], [9.235, 10.33, 20.195], [0.473, 1.592, 22.017], [5.723, 7.168, 23.831], [0.473, 4.315, 21.825], [3.716, 6.331, 14.217], [9.22, 9.607, 23.778], [7.388, 5.271, 11.633], [0.156, 7.732, 19.068], [0.69, 5.59, 17.896], [9.221, 1.916, 23.831], [8.573, 2.542, 19.115], [3.973, 8.313, 23.408], [7.471, 1.591, 22.017], [7.424, 9.446, 19.752], [5.722, 5.727, 22.309], [2.212, 0.536, 16.181], [2.758, 3.19, 18.271], [5.747, 5.358, 20.127], [7.911, 7.8, 18.772], [2.222, 7.167, 23.833], [3.923, 0.506, 18.196], [5.721, 0.478, 22.307], [9.222, 7.166, 23.833], [5.813, 0.366, 19.994], [2.475, 8.363, 19.821], [3.97, 4.313, 21.826], [0.606, 9.485, 19.8], [7.472, 9.564, 21.821], [5.883, 1.294, 17.968], [3.97, 9.563, 21.824], [2.112, 8.426, 17.089], [2.22, 9.608, 23.781], [2.221, 0.478, 22.308], [0.472, 6.841, 22.018], [9.222, 0.478, 22.306], [5.722, 1.917, 23.832], [5.721, 4.359, 23.783], [3.947, 5.796, 18.172], [8.948, 5.428, 20.102], [7.472, 3.063, 23.408], [3.972, 1.591, 22.018], [2.399, 5.575, 20.166], [3.972, 6.84, 22.021], [7.47, 4.314, 21.824], [2.219, 4.358, 23.784], [7.468, 4.064, 19.666], [9.222, 5.728, 22.308], [9.348, 6.381, 18.381], [7.412, 2.209, 16.666], [0.374, 2.406, 17.114], [3.735, 9.574, 16.417], [3.905, 4.364, 19.571], [9.222, 4.356, 23.781], [2.126, 0.444, 20.03], [9.194, 1.343, 17.645], [5.722, 9.609, 23.78], [1.992, 1.355, 18.063], [2.161, 6.84, 18.48], [3.972, 3.063, 23.409], [0.362, 9.012, 15.942], [0.749, 8.046, 12.397], [1.426, 4.271, 16.358], [4.017, 10.28, 13.221], [1.402, 3.388, 14.288], [6.86, 7.631, 12.385], [0.761, 1.238, 14.378], [2.644, 5.956, 15.738], [6.144, 0.408, 12.981], [9.685, 1.308, 12.31], [7.29, 0.374, 14.985], [5.915, 6.839, 18.453], [2.84, 6.874, 12.376], [9.489, 0.376, 15.689], [7.714, 4.127, 15.63], [9.415, 3.891, 12.348], [3.783, 4.368, 13.69], [1.17, 9.698, 13.924], [0.281, 0.029, 18.089], [4.664, 8.562, 17.861]]}, "structure_after_r2SCAN": {"cell_angstrom": [10.5, 10.5, 29.0], "elements": "O O O O O Si O Si O O O O Si O Si O Si O Si O O O O Si O Si Si Si O Si O O O Si O Si Si O Si Si O O Si O O Si O Si O O O O O O O Si Si O O O O Si O O O O O O Si O O Si O O O O Hf O Hf Hf Hf Hf O O O O O O O Hf O O O O O O Hf O Hf Hf O O O O O O Hf O O O O Hf O Hf O O O Hf O Hf O O O O Hf O O O O O Hf Hf Hf O O Hf Hf O O Hf O Hf Hf Hf Dy Dy Dy Dy O O Sm O O O Dy Dy O O Sm O O O O O", "tags": "11101000101010011001111111101001000111111101001000110011101000000100001011211122222121222121112122121111212211212121222222112212221211111211211211111111111111111111", "positions_angstrom": [[3.479, 2.044, 9.773], [2.643, 7.626, 9.832], [7.598, 6.83, 9.691], [7.817, 4.798, 7.932], [9.984, 4.695, 15.445], [1.522, 1.25, 6.182], [5.402, 3.393, 7.676], [4.64, 0.647, 6.313], [7.96, 10.158, 10.894], [2.52, 8.545, 5.362], [3.546, 4.503, 9.655], [1.077, 5.396, 6.662], [4.27, 0.734, 9.337], [9.558, 6.74, 7.894], [8.636, 4.002, 6.776], [9.582, 1.07, 9.431], [3.804, 7.4, 11.018], [3.071, 0.876, 6.068], [10.462, 2.067, 8.535], [4.183, 8.874, 11.472], [0.494, 7.074, 14.233], [5.929, 6.137, 14.634], [3.169, 1.559, 13.119], [9.125, 5.132, 11.458], [8.273, 2.262, 13.953], [9.837, 6.256, 14.973], [6.736, 0.613, 11.385], [1.106, 8.886, 6.079], [7.327, 8.524, 14.758], [4.436, 5.568, 5.681], [0.708, 10.421, 5.619], [0.956, 2.982, 9.539], [4.964, 9.688, 5.679], [10.241, 6.297, 6.474], [1.336, 2.779, 5.576], [8.687, 2.38, 12.402], [6.735, 6.532, 11.058], [7.409, 2.118, 11.436], [2.468, 3.271, 10.083], [9.532, 0.107, 10.769], [5.153, 6.54, 10.654], [9.468, 4.927, 9.88], [2.011, 4.146, 6.208], [0.064, 9.432, 10.894], [1.316, 8.785, 7.706], [4.153, 4.334, 8.16], [2.266, 3.535, 11.652], [5.995, 3.208, 6.151], [0.04, 7.7, 5.696], [4.352, 5.691, 7.301], [9.876, 6.434, 11.92], [5.504, 0.247, 15.871], [7.597, 3.036, 6.046], [9.241, 5.176, 5.807], [3.069, 10.152, 9.309], [2.895, 3.169, 13.101], [7.075, 7.16, 14.005], [9.753, 3.099, 7.517], [8.366, 6.127, 14.236], [5.626, 4.54, 5.286], [3.855, 8.33, 7.601], [4.02, 8.399, 5.971], [4.667, 7.1, 5.235], [5.421, 1.825, 5.547], [1.115, 1.322, 7.727], [5.451, 0.553, 10.426], [2.792, 3.655, 7.562], [5.012, 0.698, 7.897], [2.661, 8.774, 8.623], [3.067, 4.83, 5.167], [4.112, 8.35, 14.515], [8.626, 5.834, 8.862], [5.952, 8.019, 19.897], [5.857, 2.814, 18.702], [2.466, 1.626, 23.602], [7.787, 4.923, 17.614], [4.379, 9.214, 19.495], [9.661, 7.165, 16.314], [7.716, 8.024, 23.175], [2.464, 5.437, 22.08], [0.715, 8.025, 23.178], [0.716, 2.773, 23.178], [7.716, 6.551, 21.787], [7.72, -0.218, 17.769], [0.715, 9.275, 21.593], [9.473, 10.082, 19.959], [0.716, 1.302, 21.788], [5.967, 6.879, 23.602], [0.716, 4.025, 21.595], [3.93, 6.173, 14.118], [9.463, 9.318, 23.549], [7.457, 5.157, 11.576], [0.397, 7.455, 18.905], [0.914, 5.344, 17.72], [9.464, 1.626, 23.601], [8.777, 2.282, 18.889], [4.216, 8.024, 23.179], [7.714, 1.301, 21.787], [7.666, 9.194, 19.523], [5.965, 5.437, 22.08], [2.434, 0.257, 15.951], [2.968, 2.925, 18.025], [5.978, 5.095, 19.91], [8.156, 7.553, 18.56], [2.465, 6.877, 23.604], [4.13, 0.236, 17.998], [5.964, 0.188, 22.077], [9.465, 6.877, 23.603], [6.046, 0.103, 19.776], [2.72, 8.1, 19.614], [4.213, 4.023, 21.596], [0.844, 9.224, 19.574], [7.715, 9.274, 21.592], [6.098, 1.048, 17.768], [4.213, 9.274, 21.594], [2.34, 8.209, 16.924], [2.463, 9.319, 23.552], [2.465, 0.188, 22.078], [0.716, 6.552, 21.788], [9.465, 0.189, 22.076], [5.965, 1.628, 23.602], [5.965, 4.069, 23.554], [4.186, 5.521, 17.953], [9.194, 5.152, 19.88], [7.715, 2.773, 23.178], [4.216, 1.301, 21.789], [2.64, 5.298, 19.938], [4.215, 6.55, 21.791], [7.713, 4.024, 21.594], [2.462, 4.068, 23.555], [7.701, 3.816, 19.457], [9.466, 5.438, 22.079], [9.583, 6.143, 18.175], [7.586, 1.952, 16.472], [0.58, 2.125, 16.84], [3.971, 9.317, 16.248], [4.147, 4.095, 19.343], [9.465, 4.067, 23.551], [2.348, 0.181, 19.803], [9.398, 1.074, 17.425], [5.966, 9.319, 23.551], [2.212, 1.081, 17.829], [2.4, 6.58, 18.282], [4.215, 2.773, 23.179], [0.64, 8.828, 15.72], [0.928, 7.884, 12.174], [1.652, 4.016, 16.236], [4.109, 10.106, 13.117], [1.667, 3.245, 14.184], [6.82, 7.459, 12.408], [0.858, 1.11, 14.169], [2.844, 5.756, 15.594], [6.252, 0.236, 12.888], [9.768, 1.142, 12.113], [7.452, 0.18, 14.833], [6.153, 6.581, 18.249], [2.991, 6.725, 12.287], [9.661, 0.108, 15.49], [7.804, 4.003, 15.426], [9.494, 3.751, 12.218], [4.049, 4.221, 13.509], [1.439, 9.531, 13.659], [0.5, -0.231, 17.856], [4.905, 8.293, 17.655]]}, "notes_on_the_results": {"known_limit": "Where our DFT code holds a lanthanide's 4f shell in the core, it uses pslibrary's PAW files with an added f projector. That projector was set by agreement with VASP, so a repeat in VASP isn't wholly independent. "}, "run_times": ["melt and quench of 2 cells with the learned potential PET-MAD, 64 runs (164 atoms): 2,102 to 5,793 s each on 4 vCPUs (AMD EPYC, Intel Xeon).", "r²SCAN relaxation in our DFT code, 128 runs (164 atoms): 162 to 1,256 s each on 16 vCPUs (AMD EPYC, Intel Xeon).", "HSE06 single point in our DFT code, 4 runs (164 atoms): 432 to 1,277 s each on 16 vCPUs (AMD EPYC, Intel Xeon)."]}